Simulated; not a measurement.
{"formula": "ScCoGe", "space_group": "P-62m", "property": "a calculation that gave no result", "of": {"calculation": "magnetocrystalline anisotropy", "settings": {"functional": "r2SCAN", "self-consistent": false}}, "method": {"name": "magnetocrystalline anisotropy, for the crystal as relaxed in r²SCAN", "program": "dft"}, "notes": ["The remaining notes are on the crystal's structure and ground state.", "r²SCAN puts the magnetic metals Cr, Fe and Co too low in energy beside many of their compounds, so one that has been made can seem unstable, most of all where that element is among its competing phases.", "r²SCAN can give a metal moments that are too large, or that the real one lacks, and can choose the wrong order."], "caution": "The crystal's structure or ground state is in some doubt; see the notes after the results.", "structure": {"cell": {"a": 6.617, "c": 3.705}, "sites": [["Sc", "3f", 0.4149, 0, 0], ["Co", "3g", 0.7573, 0, 0.5], ["Ge", "1a", 0, 0, 0], ["Ge", "2d", "1/3", "2/3", 0.5]], "relaxed_in": "r²SCAN", "starting_structure": "a calculated one from the Open Quantum Materials Database"}, "ground_state": {"method": "r²SCAN", "program": "dft", "energy_above_hull_meV_per_atom": 21, "magnetic_order": "ferrimagnetic", "kind_of_order_is_decided_in_this_method": false}, "notes_on_the_results": {"notes": ["The anisotropy is not settled, since the spins' response to spin–orbit coupling comes out unstable. An unstable response may be the method's fault, or the calculated collinear order may be no minimum.", "The remaining notes are on the crystal's structure and ground state.", "The crystal lies 21 meV per atom above another structure of this formula, one from the Materials Project in space group Pnma.", "The magnetic order is undecided, since the lowest states are too close to rank with confidence.", "A non-collinear magnetic order, of which none was calculated, is likely to be lower.", "In its magnetic order, a distortion shifts atoms by up to 0.01 Å, which is averaged out in the structure that is given."]}, "run_times": {"this_calculation": ["r²SCAN single point with force-theorem magnetic anisotropy, stopped by an error, 3 runs (9 atoms, 300 k-points, spin-polarised): 70 s to 2.0 min each on 16 vCPUs (AMD EPYC), summing to 4.5 min."]}}